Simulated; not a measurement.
{"reaction": "SeCl(NiPr2) → SeCl + NiPr2", "what": "Loss of NiPr2 from chloro(diisopropylamido)selenium as a radical, in the gas", "ligands": {"NiPr2": "diisopropylamido"}, "about": "Each species is calculated as one uncharged molecule in vacuum, in its lowest form found, whatever its form in a real solid, liquid or vapour. Molecules are chosen to fill series, and some have never been made.", "series": ["Loss of NiPr2 from MCl(NiPr2) as a radical, in the gas", "Loss of X from SeClX as a radical, in the gas", "Loss of NiPr2 from Se(NiPr2)Z as a radical, in the gas"], "method": {"program": "The DFT code, in Gaussian basis sets, with all electrons and scalar relativity (X2C).", "structures": "Shapes, conformers and spins were searched with the learned potential OrbMol-v2. The lowest few of each spin were then relaxed in PBE0-D3(BJ), which also gave the harmonic vibrations. That used x2c-TZVPPall on C and H, and the energies' basis on other atoms.", "energies": "Single points on those structures, each with a search for lower electronic states, in x2c-TZVPPall (quadruple zeta from K on) with added diffuse functions, and with no counterpoise correction. Open shells are unrestricted, and so is a singlet where that lowers it. Each species has the spin that is lowest in ωB97M-V, which is the main method. ωB97M(2) is a double hybrid.", "CCSD(T)": "On restricted Hartree–Fock orbitals, in x2c-TZVPPall, plus MP2's change on going to x2c-QZVPPall with added diffuse functions. Hf to Hg instead have cc-pwCVTZ-PP and cc-pwCVQZ-PP, with core potentials. The valence is correlated, with any shells just under it, and the rest is frozen. It isn't extrapolated to a complete basis.", "thermal_terms": "An ideal gas at 1 bar, of rigid rotors with PBE0-D3(BJ)'s unscaled harmonic vibrations. The entropy of modes under about 100 cm⁻¹ is damped by Grimme's formula. Only one conformer counts, so entropies and free energies of floppy molecules are rough. All the methods share these terms, and the spin–orbit shift.", "charges_and_bond_orders": "Intrinsic charges and spin populations come from the DFT code's own form of intrinsic atomic orbitals, and bond orders are Wiberg–Mayer indices in similar orbitals.", "spin_orbit_coupling": "Only degenerate radicals' first-order lowering is counted, from their PBE0 orbitals, or for a free atom from the DFT code's built-in PBE atom."}, "check_against_measurements": "This reaction counts as unchecked, as the check had too few cases like it. On 36 measured main-group bond enthalpies (nearly all to H, halogens or alkyls, and none of them to Ga or In), ωB97M-V is off by a mean of 10 kJ/mol (3.1%), and passes the marks that were set beforehand.", "check_of_the_search": "Of 139 random reactions that were searched again, with 2.5 times the effort and other random starts, 0 of 263 species and 2 of 32 saddles came out over 4 kJ/mol lower. The largest fall in a barrier was 41 kJ/mol (13%). The reaction enthalpies moved by a mean of 0.1 kJ/mol (0.04%). That leaves out 1 whose repeat hadn't ended.", "products_less_reactants": {"enthalpy_at_298_K_kJ_per_mol": {"ωB97M-V": 223.9, "PBE0-D3(BJ)": 224.3, "r²SCAN-D4": 214.1, "ωB97M(2)": 237.9, "CCSD(T)": 232.0}, "agreement": "The 5 values agree on its sign. They span 24 kJ/mol, or 11% of ωB97M-V's.", "its_parts_kJ_per_mol": {"ωB97M-V electronic energy": 244.3, "spin–orbit shift": -10.5, "PBE0-D3(BJ) zero-point energy": -11.6, "heating to 298 K": 1.7}, "PBE0-D3(BJ)_entropy_at_298_K_J_per_mol_K": 177, "ωB97M-V_Gibbs_energy_at_1_bar_kJ_per_mol": {"298 K": 171, "500 K": 135, "700 K": 99}, "D3(BJ)_dispersion's_part_of_PBE0's_value_kJ_per_mol": 21.7}, "the_broken_bond_in_PBE0-D3(BJ)": {"ligand": "NiPr2", "distances_Å": {"Se–N": 1.762}, "bond_order": 1.14, "relaxed_force_constant_N_per_m": 414, "ligand's_intrinsic_charge_e": -0.06, "ligand's_Bader_charge_e": -0.26, "electronic_energy_to_part_the_unrelaxed_fragments_kJ_per_mol": 278, "their_relaxation_afterwards_kJ_per_mol": {"the rest": -13, "the ligand": -21}}, "ceilings_on_the_rate": {"method": "A rough ceiling, as no path was searched: the equilibrium constant, times the rate at which the two products would rejoin if every collision of hard spheres 5 Å across did so, and at most kT/h. A barrier to rejoining, a change of spin or the need to line up makes the real rate lower, perhaps by powers of ten. It's the forward rate alone, in the high-pressure limit, so a small molecule at a reactor's pressure can be far slower, and a surface far faster. The rates aren't checked against measurements, and an error of 10 kJ/mol changes one 8-fold at 300 °C. The methods share their entropies, whose error can be tenfold too, and isn't in the spread.", "200 °C": {"log10_of_the_rate_per_s": {"ωB97M-V": -5.7, "PBE0-D3(BJ)": -5.7, "r²SCAN-D4": -4.6, "ωB97M(2)": -7.2, "CCSD(T)": -6.6}, "spread_across_methods_in_powers_of_ten": 2.6, "in_ωB97M-V": {"set_by": "the products' parting", "ΔH_kJ_per_mol": 223, "log10_of_the_prefactor_of_exp(−ΔH/RT)_per_s": 18.9}}, "300 °C": {"log10_of_the_rate_per_s": {"ωB97M-V": -1.4, "PBE0-D3(BJ)": -1.4, "r²SCAN-D4": -0.5, "ωB97M(2)": -2.7, "CCSD(T)": -2.1}, "spread_across_methods_in_powers_of_ten": 2.2, "in_ωB97M-V": {"set_by": "the products' parting", "ΔH_kJ_per_mol": 222, "log10_of_the_prefactor_of_exp(−ΔH/RT)_per_s": 18.9}}, "400 °C": {"log10_of_the_rate_per_s": {"ωB97M-V": 1.6, "PBE0-D3(BJ)": 1.6, "r²SCAN-D4": 2.4, "ωB97M(2)": 0.5, "CCSD(T)": 1.0}, "spread_across_methods_in_powers_of_ten": 1.8, "in_ωB97M-V": {"set_by": "the products' parting", "ΔH_kJ_per_mol": 222, "log10_of_the_prefactor_of_exp(−ΔH/RT)_per_s": 18.8}}}, "species": [{"species": "SeCl(NiPr2)", "name": "chloro(diisopropylamido)selenium", "formula": "C6H14ClNSe", "spin": "singlet", "starts_relaxed": {"by the learned potential": 32, "by DFT, until clearly higher": 2}, "in_PBE0-D3(BJ)": {"bonds_to_the_centre": [{"ligand": "Cl", "count": 1, "distances_Å": {"Se–Cl": 2.248}, "bond_order": 0.74, "relaxed_force_constant_N_per_m": 163, "ligand's_intrinsic_charge_e": -0.34}, {"ligand": "NiPr2", "count": 1, "distances_Å": {"Se–N": 1.762}, "bond_order": 1.14, "relaxed_force_constant_N_per_m": 414, "ligand's_intrinsic_charge_e": -0.06}], "angles_degrees": {"Cl–Se–N": [107]}, "centre's_charge_e": {"intrinsic": 0.41, "Bader": 0.7}, "dipole_moment_D": 3.59, "highest_filled_level_eV": -6.45, "orbital_gap_eV": 4.79, "zero_point_energy_kJ_per_mol": 516.9, "entropy_at_298_K_J_per_mol_K": 458, "strongest_harmonic_infrared_bands_[cm⁻¹,km/mol]": [[340, 64], [1223, 46], [1394, 35], [3052, 56], [3132, 94]], "atoms_Å": "Se 0.000 0.000 0.000; Cl -0.317 2.156 -0.555; C 2.859 0.789 -1.376; C 2.774 -0.306 -0.327; C 2.726 -1.685 -0.963; N 1.650 -0.130 0.606; C 1.948 0.329 1.970; C 2.746 -0.718 2.733; C 2.625 1.692 1.993; H 1.986 0.760 -2.031; H 3.750 0.647 -1.989; H 2.903 1.779 -0.922; H 3.671 -0.251 0.295; H 2.719 -2.466 -0.201; H 3.591 -1.836 -1.611; H 1.825 -1.787 -1.571; H 0.973 0.426 2.450; H 2.868 -0.403 3.770; H 2.232 -1.680 2.722; H 3.745 -0.856 2.315; H 3.614 1.656 1.530; H 2.757 2.023 3.025; H 2.022 2.432 1.467"}}, {"species": "SeCl", "name": "selenium monochloride", "formula": "ClSe", "spin": "doublet", "⟨S²⟩_in_ωB97M-V": 0.753, "starts_relaxed": {"by the learned potential": 8, "by DFT, until clearly higher": 1}, "in_PBE0-D3(BJ)": {"bonds_to_the_centre": [{"ligand": "Cl", "count": 1, "distances_Å": {"Se–Cl": 2.117}, "bond_order": 1.16, "relaxed_force_constant_N_per_m": 298, "ligand's_intrinsic_charge_e": -0.13}], "centre's_charge_e": {"intrinsic": 0.13, "Bader": 0.3}, "centre's_intrinsic_spin_population": 0.89, "dipole_moment_D": 0.67, "highest_filled_level_eV": -6.81, "orbital_gap_eV": 2.36, "zero_point_energy_kJ_per_mol": 2.7, "entropy_at_298_K_J_per_mol_K": 245, "strongest_harmonic_infrared_bands_[cm⁻¹,km/mol]": [[455, 21]], "atoms_Å": "Se 0.000 0.000 0.000; Cl -0.009 -1.930 0.871"}}, {"species": "NiPr2", "name": "diisopropylaminyl radical", "formula": "C6H14N", "smiles": "CC(C)[N]C(C)C", "spin": "doublet", "⟨S²⟩_in_ωB97M-V": 0.754}], "run_times": ["search over shapes, conformers and spins, with the learned potential OrbMol-v2, 3 runs (2 to 23 atoms): 10 to 172 s each on 4 vCPUs (AMD EPYC, Intel Xeon).", "PBE0-D3(BJ) relaxations and vibrations, in the DFT code, 2 runs (21 to 23 atoms): 71 to 288 s each on 8 vCPUs (AMD EPYC).", "single points in four functionals, with PBE0's charges and bond orders, in the DFT code, 2 runs (21 to 23 atoms): 65 to 298 s each on 8 vCPUs (AMD EPYC).", "PBE0-D3(BJ) relaxations and vibrations, in the DFT code (2 atoms): 38 s on 4 vCPUs (AMD EPYC).", "single points in four functionals, with PBE0's charges and bond orders, in the DFT code (2 atoms): 37 s on 4 vCPUs (AMD EPYC).", "CCSD(T) in a triple-zeta basis, and MP2 in a quadruple-zeta one, in the DFT code (23 atoms): 27 s on one H200.", "CCSD(T) in a triple-zeta basis, and MP2 in a quadruple-zeta one, in the DFT code (2 atoms): 16 s on 4 vCPUs (AMD EPYC).", "CCSD(T) in a triple-zeta basis, and MP2 in a quadruple-zeta one, in the DFT code, in which at least one calculation stopped for want of memory (21 atoms): 104 s on 16 vCPUs (AMD EPYC).", "CCSD(T) in a triple-zeta basis, and MP2 in a quadruple-zeta one, in the DFT code (21 atoms): 586 s on 32 vCPUs (AMD EPYC).", "PBE0-D3(BJ) single points of the two unrelaxed fragments, in the DFT code (21 atoms): 10 s on 8 vCPUs (AMD EPYC)."]}